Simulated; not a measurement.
{"formula": "BaCaPtSi3", "space_group": "Fmmm", "property": "electric field gradients and quadrupole couplings", "method": {"name": "r²SCAN", "program": "dft", "known_error": "These runs use's own PAW data, which differ from the ground state's."}, "notes": ["The gradients are for atoms at rest. Vzz is the tensor's principal value of largest size. A coupling is the size of eQVzz/h, for the isotope's tabulated quadrupole moment Q (Stone, IAEA, INDC(NDS)-0833, 2021). A site's number counts its element's sites in the structure's order.", "Spin–orbit coupling is left out, which can move the gradients at and beside Pt. In our tests it moved some heavy elements' by next to nothing, and Bi's in Bi₂Se₃ by over half.", "We haven't compared a gradient at Pt with measurement, so the known error doesn't cover it."], "caution": "Some of these results are doubtful; see the notes after them.", "values": {"sites": {"Ba": {"Vzz_1e21_V_per_m2": -9.63, "asymmetry": 0.43, "isotope": "137Ba", "quadrupole_coupling_size_MHz": 55.0, "highest_NQR_line_MHz": 28.3}, "Ca": {"Vzz_1e21_V_per_m2": 1.22, "asymmetry": 0.75, "isotope": "43Ca", "quadrupole_coupling_size_MHz": 1.2, "highest_NQR_line_MHz": 0.242}, "Pt": {"Vzz_1e21_V_per_m2": 44.7, "asymmetry": 0.0, "Vzz_axis": "along b"}, "Si1": {"Vzz_1e21_V_per_m2": -1.14, "asymmetry": 0.63}, "Si2": {"Vzz_1e21_V_per_m2": -2.65, "asymmetry": 0.74}}}, "structure": {"cell": {"a": 8.286, "b": 9.407, "c": 14.378}, "sites": [["Ba", "8f", 0.25, 0.25, 0.25], ["Ca", "8h", 0, 0.2426, 0], ["Pt", "8i", 0, 0, 0.1634], ["Si", "8i", 0, 0, 0.3353], ["Si", "16n", 0.2502, 0, 0.4191]], "relaxed_in": "r²SCAN", "starting_structure": "a calculated one from the Open Quantum Materials Database"}, "ground_state": {"method": "r²SCAN", "program": "dft", "energy_above_hull_meV_per_atom": 62, "magnetic_order": "none"}, "notes_on_the_results": {"notes": ["By Löwdin's projections in the DFT code, Pt's d orbitals hold 9.06 electrons, and dxy + dx²−y² − (dxz + dyz)/2 − dz² is −0.10, with z along the axis of Vzz. These counts move charge from anions to cations, so they compare only between sites with like neighbours, and to about 0.03 electron. A positive imbalance makes Vzz more positive, but uneven p orbitals, which aren't counted, often outweigh it.", "The gradient at Pt is what is left of large parts that cancel.", "At Ba, Ca, Si1 and Si2, a coarser mesh of k-points may change the gradient by up to a quarter, or by 0.04 × 10²¹ V/m² where it is small."]}, "run_times": {"this_property": ["r²SCAN single point with electric field gradients (12 atoms, 720 k-points): 88 s on 4 vCPUs (Intel Xeon).", "r²SCAN single point with electric field gradients on a coarser k-mesh as a check (12 atoms, 360 k-points): 61 s on 4 vCPUs (Intel Xeon).", "r²SCAN single point (12 atoms, 360 k-points): 16 s on 16 vCPUs (Intel Xeon).", "Together these used 14 vCPU-minutes."]}}